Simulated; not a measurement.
{"formula": "GdN", "space_group": "Fm-3m", "property": "the band gap in LAK, TASK, mTASK or HLE17, semilocal stand-ins for a hybrid", "method": {"name": "a meta-GGA made for gaps, starting from the crystal as relaxed in r²SCAN", "program": "VASP 6.6.1", "settings": {"functional": "LAK"}, "run_in": "LAK", "in_general": "Each meta-GGA is self-consistent on the ground state's structure and magnetic order, without spin–orbit coupling. In our tests against measured gaps, mean errors for s–p semiconductors and wide-gap insulators were: TASK +0.1 and −0.5 eV, mTASK +0.4 and +0.5, LAK −0.2 and −2.4, HLE17 −0.3 and −1.7, and r²SCAN −0.6 and −2.5. All were low for oxides with empty d shells, and TASK averaged −0.7 in oxides and fluorides. VASP gives the levels, and our own scripts find the band edges. Any check in GPAW calls Libxc through a wrapper of our own for LAK and HLE17, and makes some of its PAW files afresh.", "caveats": ["In an insulator, potentials of this kind put the f levels of Gd too near the Fermi level. So a real gap that involves them usually comes out too small, and is often missing where the shell holds electrons."]}, "notes": ["In an insulator, potentials of this kind put the f levels of Gd too near the Fermi level. So a real gap that involves them usually comes out too small, and is often missing where the shell holds electrons."], "structure": {"cell": {"a": 4.974}, "sites": [["Gd", "4a", 0, 0, 0], ["N", "4b", 0.5, 0.5, 0.5]], "relaxed_in": "r²SCAN", "starting_structure": "a measured one from the Crystallography Open Database"}, "values": {"band_gap_in_LAK_in_eV": 0, "excess_of_the_least_direct_gap_over_the_band_gap_in_LAK_in_eV": null}, "notes_on_the_results": {"notes": ["Band gap in LAK, by VASP, on the structure and in the magnetic order that r²SCAN gave: none, as the valence and conduction bands overlap, by at least 0.25 eV. It is a half-metal, with a gap of 1.42 eV in the minority spin. It keeps the ground state's symmetry and order of moments, so a gapped state with the orbitals or the charges ordered otherwise would be missed.", "Band gap in r²SCAN itself, by our DFT code in the ground state: none, as the valence and conduction bands overlap, by at least 0.47 eV.", "Moments within atomic spheres in LAK: Gd 6.96 μB (r²SCAN has 6.93)."]}, "run_times": {"this_calculation": ["VASP, LAK ground state and band-edge search, including its r²SCAN start (2 atoms, 9×9×9 k-mesh, spin-polarised): 4.8 min on 16 vCPUs (Intel Xeon)."]}}